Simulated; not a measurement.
{"material": "perovskite BaZrO₃, as a (001) film at +3% biaxial strain", "wanted": "its permittivity, soft modes and gap, as a capacitor's dielectric", "series": ["perovskite BaMO₃, as a (001) film at +3% biaxial strain: M changes", "perovskite AZrO₃, as a (001) film at +3% biaxial strain: A changes", "perovskite BaZrO₃, as a (001) film under biaxial strain: the strain changes"], "method": "Plane-wave PAW DFT in VASP 6.6.1 (a patched build, r10 and r13), at 0 K and without spin, in a neutral periodic cell, Ba₄Zr₄O₁₂. It has a cutoff of 600 eV, mostly the GW potentials, a correction for Pulay stress, and 16 k-points, moved a quarter of a step off Γ. The learned potential PET-MAD searched for distortions from 34 shaken starts, in 2 orientations, and PBEsol relaxed its lowest 2 minima and went on from the lowest. Each functional relaxed the atoms and the lattice itself, and went on downhill wherever a vibration at Γ was unstable, alone or with a strain, whose stiffness was taken from the learned potential. So only distortions with this cell's period were tried. The film is a bulk cell with no surfaces, which can stretch and shear out of its plane. Its strain is counted from the stress-free cell's lattice in the same functional, made cubic at its own volume, and is positive in tension. Force constants are by central differences: along all 57 directions in PBEsol, and along the soft and polar ones (16 in r²SCAN+rVV10 and 15 in the LDA) in the others, with PBEsol's between the rest. Optical permittivities and Born charges are by perturbation theory, which VASP doesn't have for meta-GGAs. So each permittivity that is labelled r²SCAN+rVV10 has that functional's structure and forces, but PBEsol's optical part and Born charges on that structure. For fields of 1 MV/cm, the atoms are relaxed at fixed strain under the field's forces on their zero-field Born charges, with the symmetry that the field leaves. Gaps are on a finer mesh through Γ. A hybrid's is for the r²SCAN+rVV10 structure, as PBEsol's gap there plus the hybrid's change from it on a coarse mesh. The dielectric-dependent hybrid is PBE0 with its share of exact exchange set to 1 over PBEsol's mean optical permittivity there. In the LDA the force constants and the relaxations in a field have a real-space grid twice as fine as the structure's, since the force on Zr is sensitive to it.", "definitions": "Permittivities are relative and at fixed strain, for one domain with classical ions at 0 K, and have no part from moving walls, hopping defects or carriers. a, b and c are the conventional axes of the ideal perovskite structure, as this cell deforms them. Where it shears them, values along a, b and c are along the three perpendicular directions that lie nearest to them. A mean is a third of the trace. A numerical range is for every force constant being 0.1 eV/Å² stiffer or softer, and a permittivity is given as over a value where a direction that carries a dipole is too flat to resolve. The permittivity between two fields is the change in electric displacement over the change in field, each applied to the relaxed cell. An axis's soft mode is the lowest transverse vibration that gives at least a tenth of the ions' permittivity along it, or else the one that gives most. Where several give about a tenth, a slight change in the forces can change which that is. Even with no strain, a film's plane can split equal vibrations, and so their share. A negative frequency is an imaginary one. A polar distortion is one that allows a polarisation which the ions on their ideal sites wouldn't, and may be only a dopant's off-centring. Shifts are from the nearest ideal sites, less the anions' mean shift. Their polarisation has no part from the electrons, and includes that of the atoms that move around a dopant or vacancy, which isn't ferroelectricity. Space groups hold within 0.012 Å, and coordinations are Hoppe's effective ones. A cell's framework is the bonds of the cations on Zr's sites, up to 1.3 times each one's mean length. The cell counts as its phase while it keeps most of the ideal framework's bonds, gains few others, and keeps roughly its shape, so it may be tilted, distorted, or rebuilt around a dopant.", "known_errors": ["Against measurements, where the first method is judged by marks that were set beforehand. In these checks alone, a cell with any polar distortion counts as having a 1/ε of 0, since none of the measured crystals is ferroelectric.", "1/ε of zirconates, hafnates, scandates and like perovskites at room temperature, in r²SCAN+rVV10, PBEsol and the LDA: 22 values are off by a mean 10%, 13% and 11%, or with signs −2.5%, −8% and −2.3% (mark 20%). That passes.", "1/ε between undoped oxides or their axes, in r²SCAN+rVV10, PBEsol and the LDA: 20 changes are off by 23%, 24% and 26% of their mean size (mark 50%); the sign is right in 20, 20 and 20 of 20 (mark 80%). That passes. Scored again afterwards, with each polar cell's own permittivity: 20 changes are off by 24%, 26% and 26% of their mean size; the sign is right in 20, 19 and 20 of 20.", "Anatase's soft mode under strain, with no measurement on strained rutile, in r²SCAN+rVV10, PBEsol and the LDA: 3 changes are off by 113%, 121% and 62% of their mean size (mark 50%); the sign is right in 3, 3 and 3 of 3 (mark 100%). That misses.", "The permittivity in a field has no check against measurements for such oxides.", "Undoped oxides' soft modes at room temperature, in r²SCAN+rVV10, PBEsol and the LDA: 11 values are off by a mean 17%, 27% and 15%, or with signs −14%, −27% and −9% (mark 15%). That misses.", "Lattice constants from rutile to RuO₂, IrO₂ and SnO₂, in r²SCAN+rVV10, PBEsol and the LDA: 6 changes are off by 10%, 17% and 16% of their mean size (mark 20%); the sign is right in 6, 6 and 6 of 6 (mark 100%). That passes.", "Undoped oxides' lattice constants at room temperature, in r²SCAN+rVV10, PBEsol and the LDA: 12 values are off by a mean 0.2%, 0.3% and 1.2%, or with signs −0.2%, −0.3% and −1.2% (mark 0.5%). That passes.", "Undoped oxides' optical permittivity, which for the first method is PBEsol's on its structure, in r²SCAN+rVV10, PBEsol and the LDA: 7 values are off by a mean 15%, 16% and 15%, or with signs 15%, 16% and 15% (mark 10%). That misses.", "Undoped oxides' gaps, mostly optical ones, in HSE06, the dielectric-dependent hybrid, r²SCAN+rVV10, PBEsol and the LDA: 18 values are off by a mean 8%, 6%, 29%, 42% and 40%, or with signs −2.6%, 3.0%, −29%, −42% and −40% (mark 10%); 11 changes are off by 38%, 20%, 38%, 48% and 43% of their mean size (mark 50%); the sign is right in 10, 11, 10, 9 and 10 of 11 (mark 80%). That passes.", "A ferroelectric cell's permittivity is that of one frozen domain. So a dopant or strain that makes it more polar can lower it here, and yet raise it at room temperature, by bringing the Curie point nearer. No such permittivity has a check against measurements.", "A finer k-mesh moved a soft mode's force constant by up to 0.1 eV/Å² in rutile, anatase and SrTiO₃, which is about 3% of a permittivity of 100, and 30% of one of 1,000. Equivalent axes can differ by as much. Four cases were repeated whole on finer meshes, which moved their gaps by under 1%.", "In the first 63 repeats in Quantum ESPRESSO, with other potentials, PBEsol's 1/ε differed by a median 3%. Soft crystals differed more: KTaO₃'s permittivity was about 330 here and 2,500 there, and BaO's 109 and 75.", "The learned potential slightly favours polar forms. Of the first 135 cells that were searched again from another seed, two ended lower, by 1 and 4 meV per formula unit. "], "doubts": ["Some of these results are doubtful; see the notes after them."], "optical_permittivity_along_a_b_c": {"PBEsol": [4.91, 4.91, 4.95], "LDA": [4.92, 4.92, 4.94]}, "normal to the film": {"permittivity_between_fields_of_±1_MV_per_cm": {"PBEsol": 40.6, "LDA": 37.1}, "polarisation_gained_in_each_field_uC_per_cm2": {"PBEsol": [3.5, 3.5], "LDA": [3.19, 3.19]}, "energy_stored_in_each_field_J_per_cm3": {"PBEsol": [1.75, 1.75], "LDA": [1.6, 1.6]}}, "its_share_of_the_ions'_permittivity": {"PBEsol": [0.14, 0.14, 0.12], "LDA": [0.67, 0.67, 0.43]}, "the_cell's_lowest_and_highest_optical_vibration_per_cm": {"PBEsol": [31, 758]}, "gap_eV": {"PBEsol": 3.12, "LDA": 3.1, "HSE06": 4.51, "dielectric-dependent hybrid": 4.82}, "dielectric-dependent_hybrid's_share_of_exact_exchange": 0.202, "space_group": {"r²SCAN+rVV10": "Ima2, with a polar distortion", "PBEsol": "Ima2, with a polar distortion", "LDA": "Ima2, with a polar distortion"}, "a_b_c_A": {"PBEsol": [4.303, 4.303, 4.107], "LDA": [4.27, 4.27, 4.076]}, "angles_deg": {"PBEsol": [90.0, 90.0, 90.0], "LDA": [90.0, 90.0, 90.0]}, "volume_per_formula_unit_A3": {"PBEsol": 76.06, "LDA": 74.32}, "polarisation_of_the_ions'_shifts_by_formal_charges_uC_per_cm2": {"PBEsol": 10.8, "LDA": 6.9}, "as_a_film": {"normal_along_a_b_c": [0.0, 0.0, 1.0], "energy_over_the_stress-free_cell_meV_per_formula_unit": {"PBEsol": 126.7, "LDA": 131.7}}, "notes_on_the_results": {"doubts": ["The functionals differ more than twofold on the polarisation of its ions' shifts, so their static permittivities are for different states.", "In r²SCAN+rVV10, PBEsol and the LDA the cell is polar, so its permittivity may be a frozen ferroelectric's, and far from that at room temperature.", "In r²SCAN+rVV10 and the LDA a vibration is so flat that the space group, and the directions of any tilts or polarisation, aren't settled."]}, "run_times": ["a search with the learned potential PET-MAD, 2 runs (20 atoms): 70 s each on 16 vCPUs (Intel Xeon).", "PBEsol relaxation in VASP, 7 runs (20 atoms): 161 to 1,376 s each on 16 vCPUs (AMD EPYC, Intel Xeon).", "PBEsol forces on displaced atoms in VASP, 3 runs (20 atoms): 532 to 1,087 s each on 16 vCPUs (AMD EPYC).", "r²SCAN+rVV10 relaxation in VASP, 4 runs (20 atoms): 866 to 1,628 s each on 16 vCPUs (AMD EPYC, Intel Xeon).", "PBEsol permittivity and Born charges by perturbation theory in VASP, 3 runs (20 atoms): 620 to 841 s each on 16 vCPUs (AMD EPYC).", "r²SCAN+rVV10 forces on displaced atoms in VASP, 5 runs (20 atoms): 717 to 1,099 s each on 16 vCPUs (AMD EPYC).", "r²SCAN+rVV10 relaxation under constant forces in VASP, 2 runs (20 atoms): 1,354 to 1,509 s each on 16 vCPUs (AMD EPYC).", "r²SCAN+rVV10 levels on a fine mesh in VASP (20 atoms): 600 s on 16 vCPUs (Intel Xeon).", "PBEsol relaxation under constant forces in VASP (20 atoms): 179 s on 16 vCPUs (Intel Xeon).", "PBEsol levels on a fine mesh in VASP, 3 runs (20 atoms): 144 to 213 s each on 16 vCPUs (AMD EPYC, Intel Xeon).", "LDA relaxation in VASP, 2 runs (20 atoms): 296 to 297 s each on 16 vCPUs (AMD EPYC, Intel Xeon).", "LDA forces on displaced atoms in VASP, 4 runs (20 atoms): 125 to 762 s each on 16 vCPUs (AMD EPYC, Intel Xeon).", "LDA permittivity and Born charges by perturbation theory in VASP (20 atoms): 712 s on 16 vCPUs (AMD EPYC).", "LDA relaxation under constant forces in VASP (20 atoms): 304 s on 16 vCPUs (AMD EPYC).", "LDA levels on a fine mesh in VASP (20 atoms): 140 s on 16 vCPUs (Intel Xeon).", "HSE06 single point in VASP, 2 runs (20 atoms): 317 to 451 s each on 32 vCPUs (AMD EPYC).", "dielectric-dependent hybrid single point in VASP (20 atoms): 346 s on 32 vCPUs (AMD EPYC)."]}